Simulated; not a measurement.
{"formula": "Zn2Pt2O7", "space_group": "Fd-3m", "property": "magnetocrystalline anisotropy and orbital moments", "method": {"name": "r²SCAN with spin–orbit coupling, by second variation with a local stand-in for r²SCAN's exchange–correlation kernel in the spins' response", "program": "dft", "known_error": "On 20 ferromagnetic metals in our tests, given their measured structures and orders, it had the measured easy direction for 15 and the anisotropy constant within a factor of two for 10, but another order can reverse its sign."}, "notes": ["These values belong to the calculated collinear order, which may well not be the real one, and another order would have others.", "The finest k-mesh has 216 points, with 135 empty bands and a smearing of 0.1 eV.", "By its cubic symmetry the crystal has no anisotropy of second order.", "An element's sites are numbered as they come in the structure.", "The remaining notes are on the crystal's structure and ground state.", "Without a U, r²SCAN can turn an insulating oxide or halide with moments into a metal.", "r²SCAN can give a metal moments that are too large, or that the real one lacks, and can choose the wrong order."], "values": {"anisotropy_constant_MJ_per_m3": null}, "structure": {"origin_choice": 2, "cell": {"a": 9.828}, "sites": [["Zn", "16c", 0, 0, 0], ["Pt", "16d", 0.5, 0.5, 0.5], ["O", "8a", 0.125, 0.125, 0.125], ["O", "48f", 0.4104, 0.125, 0.125]], "relaxed_in": "r²SCAN", "starting_structure": "a calculated one from the Alexandria database"}, "ground_state": {"method": "r²SCAN", "program": "dft", "energy_above_hull_meV_per_atom": 126, "magnetic_order": "ferromagnetic"}, "notes_on_the_results": {"notes": ["None of the figures below is given as a value, since it is an oxide or a halide that comes out as a metal, which is often false and then spoils the anisotropy.", "Spin–orbit coupling is added to the collinear state by second variation. In r²SCAN the spin moments within atomic spheres are Zn 0.04, Pt 0.22, O1 0.29, O2 0.12 μB. The net spin moment gives μ₀M = 0.17 T.", "Orbital moments within atomic spheres, in second variation, with the spins along a, and positive where parallel to the atom's spin: Pt 0.062; O1 0.007; O2 0.011 μB.", "The remaining notes are on the crystal's structure and ground state.", "Spin–orbit coupling takes the ground state's largest spin moment from 0.29 to 0.18 μB."]}, "run_times": {"this_property": ["r²SCAN single point with force-theorem magnetic anisotropy (22 atoms, 6×6×6 k-mesh, spin-polarised): 33 s on 16 vCPUs (AMD EPYC)."]}}